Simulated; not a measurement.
{"formula": "Ir2AuSi4", "space_group": "R-3m", "property": "electric field gradients and quadrupole couplings", "method": {"name": "r²SCAN", "program": "dft", "known_error": "These runs use's own PAW data, which differ from the ground state's."}, "notes": ["The gradients are for atoms at rest. Vzz is the tensor's principal value of largest size. A coupling is the size of eQVzz/h, for the isotope's tabulated quadrupole moment Q (Stone, IAEA, INDC(NDS)-0833, 2021). A site's number counts its element's sites in the structure's order.", "Spin–orbit coupling is left out, which can move the gradients at and beside Ir and Au. In our tests it moved some heavy elements' by next to nothing, and Bi's in Bi₂Se₃ by over half."], "caution": "Some of these results are doubtful; see the notes after them.", "structure": {"cell": {"a": 3.856, "c": 26.177}, "sites": [["Ir", "6c", 0, 0, 0.1025], ["Au", "3a", 0, 0, 0], ["Si", "6c", 0, 0, 0.1948], ["Si", "6c", 0, 0, 0.3945]], "relaxed_in": "r²SCAN", "starting_structure": "a guess, made by putting other elements into a known structure and scaling its cell"}, "values": {"sites": {"Ir": {"Vzz_1e21_V_per_m2": -5.2, "asymmetry": 0.0, "isotope": "191Ir", "quadrupole_coupling_size_MHz": 103, "highest_NQR_line_MHz": 51.3}, "Au": {"Vzz_1e21_V_per_m2": -31.9, "asymmetry": 0.0, "Vzz_axis": "along c (towards a neighbouring Ir)", "isotope": "197Au", "quadrupole_coupling_size_MHz": 422, "highest_NQR_line_MHz": 211}, "Si1": {"Vzz_1e21_V_per_m2": -1.27, "asymmetry": 0.0}, "Si2": {"Vzz_1e21_V_per_m2": 3.77, "asymmetry": 0.0}}}, "ground_state": {"method": "r²SCAN", "program": "dft", "energy_above_hull_meV_per_atom": 130, "magnetic_order": "none"}, "notes_on_the_results": {"notes": ["By Löwdin's projections in the DFT code, Au's d orbitals hold 9.53 electrons, and dxy + dx²−y² − (dxz + dyz)/2 − dz² is +0.06, with z along the axis of Vzz. These counts move charge from anions to cations, so they compare only between sites with like neighbours, and to about 0.03 electron. A positive imbalance makes Vzz more positive, but uneven p orbitals, which aren't counted, often outweigh it.", "The gradient at Au is less sure than the known error says. Those of linear gold(I) were 11 to 38% too small, and those of square-planar gold(III) up to 1.9 mm/s off, most of all where the measured one is near zero.", "The gradient at Ir is less sure than the known error says.", "At Ir, Si1 and Si2, a coarser mesh of k-points may change the gradient by up to a quarter, or by 0.04 × 10²¹ V/m² where it is small."]}, "run_times": {"this_property": ["r²SCAN single point with electric field gradients (7 atoms, 4,624 k-points): 1.8 min on 4 vCPUs (Intel Xeon).", "r²SCAN single point with electric field gradients on a coarser k-mesh as a check (7 atoms, 2,000 k-points): 15 s on 4 vCPUs (Intel Xeon).", "r²SCAN single point (7 atoms, 968 k-points): 13 s on 4 vCPUs (AMD EPYC).", "Together these used 9.1 vCPU-minutes."]}}